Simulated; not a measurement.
{"pair": "S–Zn", "atomic_numbers": [16, 30], "series": ["Short-range repulsion between S and another atom", "Short-range repulsion between Zn and another atom"], "about": "The energy of two neutral atoms as they're pushed together, over that of the separate atoms in the same method. It sets how an ion scatters and slows in plasma etching, sputtering and implantation. Each value is that of the lowest electronic state found with the nuclei at rest. A real collision can be too fast to stay in that state, and can eject electrons, and in a solid the neighbours change the last few eV.", "method": "All-electron calculations in PySCF, spin-unrestricted, with scalar relativity (spin-free X2C), Gaussian nuclei, density fitting and no spin–orbit coupling. The basis is Dyall's uncontracted all-electron triple-zeta one, to which we added even-tempered diffuse functions, and d and f functions in its gaps. It has no counterpoise correction. Of the functionals, r²SCAN is the main one, and only ωB97M-V has a term for dispersion.", "search": "At each distance r²SCAN searched the spins and the numbers of filled σ, π, δ and φ orbitals, in the like double-zeta basis, with real orbitals and the symmetry C2v. It moved one electron at a time, tried the neighbouring distances' configurations and orbitals, and tried opposite spins on the two atoms. The other methods ranked up to twelve of its configurations within 2 eV of its lowest, in that basis. Its own lowest few and each of theirs were then run in the triple-zeta basis, where each method gives its lowest. They all start from r²SCAN's orbitals, so they can miss a state that it puts higher or lacks, as where Hartree–Fock would part the two spins further, or slide into another of the same symmetry. No solution's stability was tested, so one may be a saddle point, and too high. For each free atom, up to eight within 2 eV were run in every method. A d-block atom was also run from every high-spin filling of its s and d orbitals, and of their hybrids. Under about 100 eV, Hartree–Fock then made a like search of its own for the pair, and gives the lower of its two results. MP2 and CCSD(T) weren't run on that search's states.", "correlated_methods": "CCSD(T) is unrestricted MP2 in the triple-zeta basis, plus the difference between CCSD(T) and MP2 in the double-zeta one, without its highest empty orbitals. For the pair it's the lowest over the configurations that are lowest in r²SCAN, ωB97M-V or MP2. A run with an amplitude over 0.6 has broken down, and isn't counted, for the pair or for an atom. CCSD(T) also needs the same Hartree–Fock determinant in both bases. So under 100 eV it isn't given where a jump in the difference between their MP2 correlation energies suggests otherwise, as at about 0.2% of points. MP2 and CCSD(T) correlate the outer 34 of the 46 electrons, and are given only at distances where a gap still lies between those and the rest. In MP2 tests of four heavy pairs that freeze shallow shells, that raised the repulsion by up to 4% at 20 to 110 eV, and by up to 16% at a few eV.", "formulas": "ZBL, Kr–C and Molière aren't calculations of this pair. They're the general screened Coulomb formulas that simulators of sputtering and implantation use, with the last two on Firsov's screening length, as in SDTrimSP's manual (Mutzke et al., report IPP 2019-02).", "numerical_checks": "A sample of 89 pairs was searched again, about twice as widely. Atoms with open d shells are the hardest to search, and there is one such atom in 39 of those pairs, and two in 14. Of the sample's 1845 distances, the second search was over 0.05 eV lower at 5 (at worst by 0.08 eV, for Mg–La at 2.2 Å, or 4% of its energy of 2.11 eV), and the first at 4 (at worst by 0.12 eV, for Br–Zr at 2 Å, or 7.1% of its energy of -1.67 eV). At 24 test geometries of 12 pairs, a much finer grid, exact integrals on the same density, and dropping fewer nearly dependent functions each moved r²SCAN's repulsion by at most 0.004 eV, and at most 0.7%.", "lab_check": "This sort of pair hasn't been checked against measurements, which we have only for pairs of noble gases. Pairs of noble gases missed our check against 26 curves of 14 pairs, which were fitted to the scattering of fast beams between 1954 and 1974, and mostly come from one review (Leonas, Sov. Phys. Usp. 15, 266 (1973)). At the middles of those curves, from 0.4 to 78 eV, r²SCAN's closest approach is off by a mean 5.4% (the mark was 5%, the signed mean is +3.7% and the worst 13%), CCSD(T)'s by 5.4% and the ZBL formula's by 9.7%. In its changes between pairs, of a mean 0.61 Å, r²SCAN is off by 21% (the mark was a third), with the right sign in 219 of the 222 over 0.1 Å.", "free_atoms_in_r²SCAN": {"S": {"spin": 2, "highest_filled_level_eV": -6.39}, "Zn": {"spin": 0, "highest_filled_level_eV": -6.22}}, "energies_eV": [{"distance_Å": 0.2, "r²SCAN": 9091.4, "LDA": 9074.3, "PBE0": 9087.9, "ωB97M-V": 9092.2, "Hartree–Fock": 9096.6, "MP2": 9094.8, "CCSD(T)": 9094.0, "ZBL": 8926.9, "Kr–C": 9021.7, "Molière": 8733.2}, {"distance_Å": 0.25, "r²SCAN": 5676.9, "LDA": 5663.0, "PBE0": 5674.2, "ωB97M-V": 5678.0, "Hartree–Fock": 5681.4, "MP2": 5679.8, "CCSD(T)": 5678.8, "ZBL": 5543.8, "Kr–C": 5671.6, "Molière": 5588.8}, {"distance_Å": 0.3, "r²SCAN": 3680.7, "LDA": 3669.0, "PBE0": 3679.3, "ωB97M-V": 3682.4, "Hartree–Fock": 3687.7, "MP2": 3684.0, "CCSD(T)": 3683.9, "ZBL": 3641.2, "Kr–C": 3771.8, "Molière": 3817.1}, {"distance_Å": 0.35, "r²SCAN": 2469.2, "LDA": 2459.9, "PBE0": 2468.0, "ωB97M-V": 2470.7, "Hartree–Fock": 2472.8, "MP2": 2471.5, "CCSD(T)": 2471.1, "ZBL": 2492.8, "Kr–C": 2610.0, "Molière": 2729.4}, {"distance_Å": 0.4, "r²SCAN": 1723.4, "LDA": 1715.6, "PBE0": 1722.3, "ωB97M-V": 1724.8, "Hartree–Fock": 1725.7, "MP2": 1725.3, "CCSD(T)": 1724.8, "ZBL": 1762.8, "Kr–C": 1860.9, "Molière": 2017.2}, {"distance_Å": 0.45, "r²SCAN": 1249.6, "LDA": 1243.0, "PBE0": 1248.7, "ωB97M-V": 1250.8, "Hartree–Fock": 1251.4, "MP2": 1251.3, "CCSD(T)": 1250.7, "ZBL": 1279.7, "Kr–C": 1358.7, "Molière": 1527.6}, {"distance_Å": 0.5, "r²SCAN": 931.9, "LDA": 925.9, "PBE0": 931.2, "ωB97M-V": 932.7, "Hartree–Fock": 934.6, "MP2": 933.2, "CCSD(T)": 932.9, "ZBL": 949.2, "Kr–C": 1011.7, "Molière": 1178.0}, {"distance_Å": 0.6, "r²SCAN": 520.5, "LDA": 516.1, "PBE0": 520.6, "ωB97M-V": 521.4, "Hartree–Fock": 524.1, "MP2": 521.2, "CCSD(T)": 521.6, "ZBL": 549.5, "Kr–C": 588.2, "Molière": 728.0}, {"distance_Å": 0.7, "r²SCAN": 287.8, "LDA": 284.8, "PBE0": 288.2, "ωB97M-V": 288.7, "Hartree–Fock": 290.1, "MP2": 288.0, "CCSD(T)": 288.4, "ZBL": 335.1, "Kr–C": 359.5, "Molière": 466.0}, {"distance_Å": 0.8, "r²SCAN": 166.0, "LDA": 163.8, "PBE0": 166.5, "ωB97M-V": 166.9, "Hartree–Fock": 168.2, "MP2": 166.1, "CCSD(T)": 166.5, "ZBL": 212.3, "Kr–C": 228.3, "Molière": 305.4}, {"distance_Å": 0.9, "r²SCAN": 100.6, "LDA": 98.67, "PBE0": 101.1, "ωB97M-V": 101.4, "Hartree–Fock": 103.0, "MP2": 100.5, "CCSD(T)": 101.0, "ZBL": 138.6, "Kr–C": 149.4, "Molière": 203.6}, {"distance_Å": 1.0, "r²SCAN": 63.16, "LDA": 61.49, "PBE0": 63.7, "ωB97M-V": 63.91, "Hartree–Fock": 65.87, "MP2": 63.05, "CCSD(T)": 63.64, "ZBL": 92.68, "Kr–C": 100.0, "Molière": 137.5}, {"distance_Å": 1.1, "r²SCAN": 40.24, "LDA": 38.72, "PBE0": 40.77, "ωB97M-V": 40.92, "Hartree–Fock": 43.19, "MP2": 40.1, "CCSD(T)": 40.78, "ZBL": 63.22, "Kr–C": 68.2, "Molière": 93.83}, {"distance_Å": 1.2, "r²SCAN": 25.38, "LDA": 23.99, "PBE0": 25.89, "ωB97M-V": 26.0, "Hartree–Fock": 28.47, "MP2": 25.23, "CCSD(T)": 25.97, "ZBL": 43.89, "Kr–C": 47.18, "Molière": 64.57}, {"distance_Å": 1.3, "r²SCAN": 15.47, "LDA": 14.21, "PBE0": 15.95, "ωB97M-V": 16.03, "Hartree–Fock": 18.55, "MP2": 15.33, "CCSD(T)": 16.07, "ZBL": 30.95, "Kr–C": 33.01, "Molière": 44.74}, {"distance_Å": 1.4, "r²SCAN": 8.858, "LDA": 7.718, "PBE0": 9.288, "ωB97M-V": 9.355, "Hartree–Fock": 11.81, "MP2": 8.737, "CCSD(T)": 9.446, "ZBL": 22.14, "Kr–C": 23.31, "Molière": 31.19}, {"distance_Å": 1.5, "r²SCAN": 4.505, "LDA": 3.479, "PBE0": 4.889, "ωB97M-V": 4.944, "Hartree–Fock": 7.263, "MP2": 4.42, "CCSD(T)": 5.062, "ZBL": 16.04, "Kr–C": 16.58, "Molière": 21.85}, {"distance_Å": 1.6, "r²SCAN": 1.722, "LDA": 0.794, "PBE0": 2.056, "ωB97M-V": 2.105, "Hartree–Fock": 4.258, "MP2": 1.673, "CCSD(T)": 2.237, "ZBL": 11.77, "Kr–C": 11.87, "Molière": 15.38}, {"distance_Å": 1.8, "r²SCAN": -0.953, "LDA": -1.738, "PBE0": -0.711, "ωB97M-V": -0.667, "Hartree–Fock": 1.187, "MP2": -0.951, "CCSD(T)": -0.53, "ZBL": 6.542, "Kr–C": 6.169, "Molière": 7.703}, {"distance_Å": 2.0, "r²SCAN": -1.591, "LDA": -2.294, "PBE0": -1.422, "ωB97M-V": -1.378, "Hartree–Fock": -0.214, "MP2": -1.57, "CCSD(T)": -1.257, "ZBL": 3.78, "Kr–C": 3.255, "Molière": 3.907}], "closest_approach": {"about": "The turning point of a head-on collision with that energy in the centre-of-mass frame, by interpolating each method's energies.", "values": [{"energy_eV": 1, "distance_Å": {"r²SCAN": 1.636, "LDA": 1.59, "PBE0": 1.653, "ωB97M-V": 1.655, "Hartree–Fock": 1.817, "MP2": 1.634, "CCSD(T)": 1.663, "ZBL": 2.536, "Kr–C": 2.378, "Molière": 2.41}, "formulas'_errors_in_%_of_r²SCAN's_distance": {"ZBL": 55.0, "Kr–C": 45.4, "Molière": 47.3}, "of_the_methods_but_Hartree–Fock": {"spread_in_%_of_r²SCAN's_distance": 4.5, "against_ZBL": "all stop the atoms closer together"}}, {"energy_eV": 3, "distance_Å": {"r²SCAN": 1.548, "LDA": 1.515, "PBE0": 1.561, "ωB97M-V": 1.563, "Hartree–Fock": 1.664, "MP2": 1.545, "CCSD(T)": 1.568, "ZBL": 2.088, "Kr–C": 2.026, "Molière": 2.079}, "formulas'_errors_in_%_of_r²SCAN's_distance": {"ZBL": 34.9, "Kr–C": 30.9, "Molière": 34.3}, "of_the_methods_but_Hartree–Fock": {"spread_in_%_of_r²SCAN's_distance": 3.4, "against_ZBL": "all stop the atoms closer together"}}, {"energy_eV": 10, "distance_Å": {"r²SCAN": 1.379, "LDA": 1.36, "PBE0": 1.387, "ωB97M-V": 1.388, "Hartree–Fock": 1.435, "MP2": 1.377, "CCSD(T)": 1.39, "ZBL": 1.654, "Kr–C": 1.652, "Molière": 1.724}, "formulas'_errors_in_%_of_r²SCAN's_distance": {"ZBL": 19.9, "Kr–C": 19.7, "Molière": 25.0}, "of_the_methods_but_Hartree–Fock": {"spread_in_%_of_r²SCAN's_distance": 2.2, "against_ZBL": "all stop the atoms closer together"}}, {"energy_eV": 30, "distance_Å": {"r²SCAN": 1.164, "LDA": 1.154, "PBE0": 1.168, "ωB97M-V": 1.169, "Hartree–Fock": 1.188, "MP2": 1.163, "CCSD(T)": 1.168, "ZBL": 1.309, "Kr–C": 1.327, "Molière": 1.411}, "formulas'_errors_in_%_of_r²SCAN's_distance": {"ZBL": 12.4, "Kr–C": 14.0, "Molière": 21.2}, "of_the_methods_but_Hartree–Fock": {"spread_in_%_of_r²SCAN's_distance": 1.3, "against_ZBL": "all stop the atoms closer together"}}, {"energy_eV": 100, "distance_Å": {"r²SCAN": 0.901, "LDA": 0.897, "PBE0": 0.902, "ωB97M-V": 0.903, "Hartree–Fock": 0.906, "MP2": 0.901, "CCSD(T)": 0.902, "ZBL": 0.981, "Kr–C": 1.0, "Molière": 1.083}, "formulas'_errors_in_%_of_r²SCAN's_distance": {"ZBL": 8.8, "Kr–C": 11.0, "Molière": 20.2}, "of_the_methods_but_Hartree–Fock": {"spread_in_%_of_r²SCAN's_distance": 0.6, "against_ZBL": "all stop the atoms closer together"}}, {"energy_eV": 300, "distance_Å": {"r²SCAN": 0.693, "LDA": 0.691, "PBE0": 0.693, "ωB97M-V": 0.693, "Hartree–Fock": 0.694, "MP2": 0.693, "CCSD(T)": 0.693, "ZBL": 0.724, "Kr–C": 0.739, "Molière": 0.804}, "formulas'_errors_in_%_of_r²SCAN's_distance": {"ZBL": 4.4, "Kr–C": 6.7, "Molière": 16.1}, "of_the_methods_but_Hartree–Fock": {"spread_in_%_of_r²SCAN's_distance": 0.3, "against_ZBL": "all stop the atoms closer together"}}, {"energy_eV": 1000, "distance_Å": {"r²SCAN": 0.4879, "LDA": 0.4869, "PBE0": 0.4878, "ωB97M-V": 0.4881, "Hartree–Fock": 0.4884, "MP2": 0.4882, "CCSD(T)": 0.4881, "ZBL": 0.491, "Kr–C": 0.502, "Molière": 0.533}, "formulas'_errors_in_%_of_r²SCAN's_distance": {"ZBL": 0.6, "Kr–C": 2.9, "Molière": 9.2}, "of_the_methods_but_Hartree–Fock": {"spread_in_%_of_r²SCAN's_distance": 0.3, "against_ZBL": "all stop the atoms closer together"}}, {"energy_eV": 3000, "distance_Å": {"r²SCAN": 0.325, "LDA": 0.3246, "PBE0": 0.325, "ωB97M-V": 0.3251, "Hartree–Fock": 0.3252, "MP2": 0.3251, "CCSD(T)": 0.3251, "ZBL": 0.325, "Kr–C": 0.3305, "Molière": 0.3353}, "formulas'_errors_in_%_of_r²SCAN's_distance": {"ZBL": 0.0, "Kr–C": 1.7, "Molière": 3.2}, "of_the_methods_but_Hartree–Fock": {"spread_in_%_of_r²SCAN's_distance": 0.2, "against_ZBL": "they disagree on the sign"}}]}, "momentum_transfer_cross_section": {"about": "The classical scattering integral of 1 − cos θ over the impact area, at that energy in the centre-of-mass frame, by our own quadrature. A calculated curve counts only where it's positive, so the pair's attraction is left out. The nuclear stopping is the energy that the moving atom loses to one at rest, integrated over the impact area, and so is that area times half its loss in a head-on collision. It's for the elements' mean masses, and leaves out electronic stopping.", "values": [{"energy_eV": 100, "area_Å²": {"r²SCAN": 3.04, "LDA": 3.01, "PBE0": 3.05, "ωB97M-V": 3.05, "Hartree–Fock": 3.09, "MP2": 3.04, "CCSD(T)": 3.05, "ZBL": 3.62, "Kr–C": 3.77, "Molière": 4.36}, "formulas'_errors_in_%_of_r²SCAN's_area": {"ZBL": 19.1, "Kr–C": 23.9, "Molière": 43.6}, "nuclear_stopping": {"S on Zn": {"energy_in_the_laboratory_eV": 149, "eV_Å²": {"r²SCAN": 200.0, "ZBL": 238.0}}, "Zn on S": {"energy_in_the_laboratory_eV": 304, "eV_Å²": {"r²SCAN": 408.0, "ZBL": 486.0}}}}, {"energy_eV": 300, "area_Å²": {"r²SCAN": 1.81, "LDA": 1.8, "PBE0": 1.81, "ωB97M-V": 1.82, "Hartree–Fock": 1.82, "MP2": 1.81, "CCSD(T)": 1.81, "ZBL": 2.04, "Kr–C": 2.13, "Molière": 2.53}, "formulas'_errors_in_%_of_r²SCAN's_area": {"ZBL": 12.6, "Kr–C": 17.6, "Molière": 39.4}, "nuclear_stopping": {"S on Zn": {"energy_in_the_laboratory_eV": 447, "eV_Å²": {"r²SCAN": 358.0, "ZBL": 403.0}}, "Zn on S": {"energy_in_the_laboratory_eV": 912, "eV_Å²": {"r²SCAN": 729.0, "ZBL": 822.0}}}}, {"energy_eV": 1000, "area_Å²": {"r²SCAN": 0.958, "LDA": 0.954, "PBE0": 0.958, "ωB97M-V": 0.959, "Hartree–Fock": 0.96, "MP2": 0.959, "CCSD(T)": 0.959, "ZBL": 0.986, "Kr–C": 1.03, "Molière": 1.2}, "formulas'_errors_in_%_of_r²SCAN's_area": {"ZBL": 2.9, "Kr–C": 7.6, "Molière": 25.0}, "nuclear_stopping": {"S on Zn": {"energy_in_the_laboratory_eV": 1490, "eV_Å²": {"r²SCAN": 630.0, "ZBL": 649.0}}, "Zn on S": {"energy_in_the_laboratory_eV": 3039, "eV_Å²": {"r²SCAN": 1290.0, "ZBL": 1320.0}}}}, {"energy_eV": 3000, "area_Å²": {"r²SCAN": 0.453, "LDA": 0.451, "PBE0": 0.452, "ωB97M-V": 0.453, "Hartree–Fock": 0.453, "MP2": 0.453, "CCSD(T)": 0.453, "ZBL": 0.456, "Kr–C": 0.476, "Molière": 0.514}, "formulas'_errors_in_%_of_r²SCAN's_area": {"ZBL": 0.8, "Kr–C": 5.0, "Molière": 13.5}, "nuclear_stopping": {"S on Zn": {"energy_in_the_laboratory_eV": 4471, "eV_Å²": {"r²SCAN": 894.0, "ZBL": 901.0}}, "Zn on S": {"energy_in_the_laboratory_eV": 9118, "eV_Å²": {"r²SCAN": 1820.0, "ZBL": 1840.0}}}}]}, "electronic_states": {"about": "In r²SCAN. The screening is the energy as a share of the bare nuclei's repulsion. The spin is the excess of electrons with one spin over those with the other, or 2S. Where S² is well over S(S + 1), the determinant mixes several spin states, and its spin needn't be the true ground state's. Other methods' spins are given where their lowest configuration's differs. A dipole is positive if the second atom's end is. The next configuration's energy is over the lowest's, and is given only where one that was run lies within 1 eV. It has to differ in its numbers of σ, π, δ or φ electrons, or of doubly filled orbitals.", "values": [{"distance_Å": 0.2, "screening": 0.263, "electrons": "21 σ, 20 π, 5 δ", "spin": 2, "S²": 2.0, "highest_filled_level_eV": -4.11, "dipole_D": 0.43, "starts_tried": 15}, {"distance_Å": 0.25, "screening": 0.205, "electrons": "21 σ, 21 π, 4 δ", "spin": 2, "S²": 2.0, "highest_filled_level_eV": -3.91, "dipole_D": 0.08, "starts_tried": 17}, {"distance_Å": 0.3, "screening": 0.16, "electrons": "20 σ, 22 π, 4 δ", "spin": 2, "S²": 2.01, "highest_filled_level_eV": -3.65, "dipole_D": -3.69, "starts_tried": 11}, {"distance_Å": 0.35, "screening": 0.125, "electrons": "20 σ, 22 π, 4 δ", "spin": 2, "S²": 2.01, "highest_filled_level_eV": -3.13, "dipole_D": -3.99, "starts_tried": 14}, {"distance_Å": 0.4, "screening": 0.0997, "electrons": "20 σ, 22 π, 4 δ", "spin": 2, "S²": 2.01, "highest_filled_level_eV": -2.92, "dipole_D": -3.96, "next_configuration_eV": 0.95, "starts_tried": 15}, {"distance_Å": 0.45, "screening": 0.0814, "electrons": "21 σ, 21 π, 4 δ", "spin": 2, "S²": 2.0, "highest_filled_level_eV": -2.79, "dipole_D": -2.21, "next_configuration_eV": 0.47, "starts_tried": 18}, {"distance_Å": 0.5, "screening": 0.0674, "electrons": "22 σ, 20 π, 4 δ", "spin": 0, "S²": 0.0, "highest_filled_level_eV": -3.45, "dipole_D": -0.27, "starts_tried": 8}, {"distance_Å": 0.6, "screening": 0.0452, "electrons": "22 σ, 20 π, 4 δ", "spin": 0, "S²": 0.0, "highest_filled_level_eV": -6.62, "dipole_D": -0.76, "starts_tried": 5}, {"distance_Å": 0.7, "screening": 0.0291, "electrons": "22 σ, 20 π, 4 δ", "spin": 0, "S²": 0.0, "highest_filled_level_eV": -6.88, "dipole_D": -0.42, "starts_tried": 5}, {"distance_Å": 0.8, "screening": 0.0192, "electrons": "22 σ, 20 π, 4 δ", "spin": 0, "S²": 0.0, "highest_filled_level_eV": -7.16, "dipole_D": 0.15, "starts_tried": 5}, {"distance_Å": 0.9, "screening": 0.0131, "electrons": "22 σ, 20 π, 4 δ", "spin": 0, "S²": 0.0, "highest_filled_level_eV": -7.39, "dipole_D": 0.66, "starts_tried": 5}, {"distance_Å": 1.0, "screening": 0.00914, "electrons": "22 σ, 20 π, 4 δ", "spin": 0, "S²": 0.0, "highest_filled_level_eV": -7.56, "dipole_D": 1.13, "starts_tried": 5}, {"distance_Å": 1.1, "screening": 0.0064, "electrons": "22 σ, 20 π, 4 δ", "spin": 0, "S²": 0.0, "highest_filled_level_eV": -7.53, "dipole_D": 1.59, "starts_tried": 5}, {"distance_Å": 1.2, "screening": 0.00441, "electrons": "22 σ, 20 π, 4 δ", "spin": 0, "S²": 0.0, "highest_filled_level_eV": -7.22, "dipole_D": 2.07, "starts_tried": 5}, {"distance_Å": 1.3, "screening": 0.00291, "electrons": "22 σ, 20 π, 4 δ", "spin": 0, "S²": 0.0, "highest_filled_level_eV": -6.96, "dipole_D": 2.55, "starts_tried": 6}, {"distance_Å": 1.4, "screening": 0.00179, "electrons": "22 σ, 20 π, 4 δ", "spin": 0, "S²": 0.0, "highest_filled_level_eV": -6.73, "dipole_D": 3.01, "starts_tried": 7}, {"distance_Å": 1.5, "screening": 0.000978, "electrons": "22 σ, 20 π, 4 δ", "spin": 0, "S²": 0.0, "highest_filled_level_eV": -6.54, "dipole_D": 3.45, "starts_tried": 7}, {"distance_Å": 1.6, "screening": 0.000399, "electrons": "22 σ, 20 π, 4 δ", "spin": 0, "S²": 0.0, "highest_filled_level_eV": -6.36, "dipole_D": 3.84, "starts_tried": 7}, {"distance_Å": 1.8, "screening": -0.000248, "electrons": "22 σ, 20 π, 4 δ", "spin": 0, "S²": 0.0, "highest_filled_level_eV": -6.04, "dipole_D": 4.52, "starts_tried": 8}, {"distance_Å": 2.0, "screening": -0.00046, "electrons": "22 σ, 20 π, 4 δ", "spin": 0, "S²": 0.0, "highest_filled_level_eV": -5.79, "dipole_D": 5.02, "spin_in_other_methods": {"Hartree–Fock": 2}, "next_configuration_eV": 0.49, "starts_tried": 8}]}, "convergence_with_the_basis": [{"distance_Å": 0.35, "r²SCAN_eV": {"double_zeta": 2497.2, "triple_zeta": 2469.2, "quadruple_zeta": 2467.0}, "triple_over_quadruple_in_%": 0.1}, {"distance_Å": 0.7, "r²SCAN_eV": {"double_zeta": 290.8, "triple_zeta": 287.8, "quadruple_zeta": 287.7}, "triple_over_quadruple_in_%": 0.1}, {"distance_Å": 1.2, "r²SCAN_eV": {"double_zeta": 26.01, "triple_zeta": 25.38, "quadruple_zeta": 25.32}, "triple_over_quadruple_in_%": 0.3}, {"distance_Å": 1.6, "r²SCAN_eV": {"double_zeta": 1.906, "triple_zeta": 1.722, "quadruple_zeta": 1.709}, "triple_over_quadruple_in_%": 0.7}], "against_VASP": {"about": "How close VASP's PAW files can come. These are other runs than those above: r²SCAN without spin and with Fermi smearing of 0.3 eV, for the pair and its atoms, so that both codes treat spin and occupations alike. The values are free energies. VASP had its PBE-made files, a cubic box of 11 Å and the stated cutoff. Its error is against PySCF with all electrons, and includes those of its frozen cores, its overlapping spheres, its cutoff and its box, and that of PySCF's basis. The box's reached 3.5% in tests with Cs, at 3 eV. VASP's error is given as a percentage only where the all-electron repulsion is over 3 eV. A null is a run that didn't converge or finish, as VASP's may not where its spheres overlap far.", "values": [{"distance_Å": 0.8, "all_electrons_eV": 165.7, "VASP_eV": {"S and Zn at 400 eV": 135.0, "S_h and Zn_sv_GW at 900 eV": 117.7}, "error_in_%": {"S and Zn at 400 eV": -18.5, "S_h and Zn_sv_GW at 900 eV": -28.9}}, {"distance_Å": 0.9, "all_electrons_eV": 100.2, "VASP_eV": {"S and Zn at 400 eV": 88.61, "S_h and Zn_sv_GW at 900 eV": 78.0}, "error_in_%": {"S and Zn at 400 eV": -11.6, "S_h and Zn_sv_GW at 900 eV": -22.1}}, {"distance_Å": 1.0, "all_electrons_eV": 62.77, "VASP_eV": {"S and Zn at 400 eV": 59.68, "S_h and Zn_sv_GW at 900 eV": 54.11}, "error_in_%": {"S and Zn at 400 eV": -4.9, "S_h and Zn_sv_GW at 900 eV": -13.8}}, {"distance_Å": 1.1, "all_electrons_eV": 39.85, "VASP_eV": {"S and Zn at 400 eV": 40.1, "S_h and Zn_sv_GW at 900 eV": 37.3}, "error_in_%": {"S and Zn at 400 eV": 0.6, "S_h and Zn_sv_GW at 900 eV": -6.4}}, {"distance_Å": 1.2, "all_electrons_eV": 24.99, "VASP_eV": {"S and Zn at 400 eV": 26.1, "S_h and Zn_sv_GW at 900 eV": 24.53}, "error_in_%": {"S and Zn at 400 eV": 4.4, "S_h and Zn_sv_GW at 900 eV": -1.8}}, {"distance_Å": 1.3, "all_electrons_eV": 15.09, "VASP_eV": {"S and Zn at 400 eV": 16.09, "S_h and Zn_sv_GW at 900 eV": 15.05}, "error_in_%": {"S and Zn at 400 eV": 6.6, "S_h and Zn_sv_GW at 900 eV": -0.2}}, {"distance_Å": 1.4, "all_electrons_eV": 8.464, "VASP_eV": {"S and Zn at 400 eV": 9.101, "S_h and Zn_sv_GW at 900 eV": 8.43}, "error_in_%": {"S and Zn at 400 eV": 7.5, "S_h and Zn_sv_GW at 900 eV": -0.4}}, {"distance_Å": 1.5, "all_electrons_eV": 4.103, "VASP_eV": {"S and Zn at 400 eV": 4.424, "S_h and Zn_sv_GW at 900 eV": 4.054}, "error_in_%": {"S and Zn at 400 eV": 7.8, "S_h and Zn_sv_GW at 900 eV": -1.2}}, {"distance_Å": 1.6, "all_electrons_eV": 1.302, "VASP_eV": {"S and Zn at 400 eV": 1.428, "S_h and Zn_sv_GW at 900 eV": 1.267}}, {"distance_Å": 1.8, "all_electrons_eV": -1.442, "VASP_eV": {"S and Zn at 400 eV": -1.432, "S_h and Zn_sv_GW at 900 eV": -1.455}}, {"distance_Å": 2.0, "all_electrons_eV": -2.21, "VASP_eV": {"S and Zn at 400 eV": -2.214, "S_h and Zn_sv_GW at 900 eV": -2.215}}]}, "run_times": ["a free atom's levels in PySCF, in r²SCAN and then Hartree–Fock, to choose its frozen core, 2 runs (1 atoms): 3 s each on 16 vCPUs (AMD EPYC).", "all-electron runs of a free atom in PySCF: a search of its configurations in r²SCAN, and then LDA, PBE0, ωB97M-V, Hartree–Fock, MP2 and CCSD(T), 2 runs (1 atoms): 11 to 18 s each on 16 vCPUs (AMD EPYC).", "all-electron runs of the pair at each distance in PySCF: a search of its configurations in r²SCAN, and then LDA, PBE0, ωB97M-V, Hartree–Fock, MP2 and CCSD(T) (2 atoms): 998 s on 32 vCPUs (AMD EPYC).", "a search of the pair's configurations, in all-electron Hartree–Fock in PySCF (2 atoms): 178 s on 16 vCPUs (AMD EPYC).", "all-electron r²SCAN single points without spin in PySCF, of the pair and its atoms (2 atoms): 34 s on 16 vCPUs (AMD EPYC)."]}